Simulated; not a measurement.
{"formula": "InSb2Se4Br", "space_group": "C2/m", "property": "relaxed structure and ground state", "method": {"name": "BLYP", "program": "dft", "in_general": "The crystal is relaxed with density functional theory in a plane-wave PAW code, using BLYP, a GGA functional, with spin. DFT starts from a learned potential's guess (PET-MAD or PET-OMat) where that lies near the starting structure, and from the starting structure too where the guess goes far. A few collinear magnetic orders are tried wherever a moment survives, and the relaxation keeps the starting symmetry unless such an order lowers it. All this is at 0 K, for perfectly ordered crystals, without zero-point energy, spin–orbit coupling, a Hubbard U or long-range dispersion forces."}, "caution": "Some of these results are doubtful; see the notes after them.", "values": {"volume_Å3_per_atom": 52.03, "density_g_per_cm3": 3.01, "formation_energy_eV_per_atom": -0.392, "band_gap_eV": 1.18, "least_direct_gap_eV": 1.23, "magnetic_order": "none"}, "structure": {"cell": {"a": 29.327, "b": 4.18, "c": 21.885, "beta": 141.65}, "sites": [["In", "4i", 0.1663, 0, 0.4007], ["Sb", "4i", 0.2324, 0, 0.0647], ["Sb", "4i", 0.46, 0, 0.1754], ["Se", "4i", 0.0321, 0, 0.1923], ["Se", "4i", 0.1581, 0, 0.8844], ["Se", "4i", 0.2747, 0, 0.602], ["Se", "4i", 0.3513, 0, 0.9692], ["Br", "4i", 0.4142, 0, 0.6018]], "relaxed_in": "BLYP", "starting_structure": "a measured one from the Crystallography Open Database", "before_relaxation": {"space_group": "C2/m", "cell": {"a": 20.772, "b": 4.002, "c": 11.939, "beta": 118.14}, "sites": [["In", "4i", 0.1627, 0, 0.44], ["Sb", "4i", 0.2023, 0, 0.092], ["Sb", "4i", 0.4529, 0, 0.2226], ["Se", "4i", 0.0384, 0, 0.2147], ["Se", "4i", 0.1798, 0, 0.859], ["Se", "4i", 0.2879, 0, 0.6554], ["Se", "4i", 0.4028, 0, 0.9772], ["Br", "4i", 0.3956, 0, 0.4654]]}}, "measured": ["The calculation began from the structure of COD 4001461 (Wang and Hwu, Chemistry of Materials, 2007, doi:10.1021/cm701995d)."], "notes_on_the_results": {"notes": ["Relaxed InSb₂Se₄Br: space group C2/m, 16 atoms in the primitive cell, 52.03 Å³ per atom, 3.01 g/cm³", "Neighbours: In has 4 Se (2 at 2.74, 1 at 2.75 and 1 at 2.85 Å) and 2 Br at 3.12 Å [InSe₄Br₂ octahedron, angles 84 to 99°]. Sb1 has 5 Se (1 at 2.61, 2 at 2.85 and 2 at 3.21 Å). Sb2 has 5 Se (2 at 2.79, 1 at 2.82 and 2 at 3.31 Å) and 1 Br at 3.03 Å [SbSe₅Br octahedron, uneven bonds, angles 78 to 102°]. Se1 has 2 Sb at 2.79 Å and 1 In at 2.85 Å. Se2 has 5 Sb (1 at 2.61, 2 at 3.21 and 2 at 3.31 Å). Se3 has 3 In (2 at 2.74 and 1 at 2.75 Å). Se4 has 3 Sb (1 at 2.82 and 2 at 2.85 Å). Br has 1 Sb at 3.03 Å and 2 In at 3.12 Å. The shortest In–In distance is 3.73 Å.", "The strongest bonds, judged by their lengths, form chains, and the shortest contact between those is Sb–Se at 3.21 Å.", "DFT ends in this structure from a learned potential's guess, which lay near the starting structure.", "Formation energy: −0.392 eV per atom, from tetragonal In (space group I4/mmm), rhombohedral Sb (space group R-3m), trigonal Se (space group P3_121) and solid Br₂ (space group Cmce).", "Magnetism: no moments survive from a start with parallel spins.", "Band gap (BLYP): 1.18 eV, indirect, from a point near k = (0.17, 0.1, −0.25) to the zone-boundary point k = (0, 0, 0.5). At their nearest, the two edges' k-points lie 0.22 Å⁻¹ apart. The least direct gap is 1.23 eV, at the zone-boundary point k = (0, 0, 0.5). Here k is in the reciprocal axes of the conventional cell."], "on_the_method": {"caveats": ["Its layers, chains or molecules are all but unbound in this functional, so its volume probably depends on where the relaxation stopped."]}}, "run_times": {"this_calculation": ["BLYP single point (16 atoms, 24 k-points, spin-polarised): 37 s on 4 vCPUs (Intel Xeon).", "BLYP relaxation, 2 runs (16 atoms): 23 s (12 k-points, 2 steps) and 5.4 min (24 k-points, 30 steps) on 4 vCPUs (Intel Xeon).", "BLYP relaxation (16 atoms, 54 k-points, 10 steps): 25 s on 16 vCPUs (AMD EPYC).", "BLYP single point with band energies (16 atoms, 12 k-points, bands at 38 k-points): 9 s on 16 vCPUs (AMD EPYC).", "BLYP single point with band energies (16 atoms, 12 k-points, bands at 21 k-points): 31 s on 4 vCPUs (Intel Xeon).", "Together these used 37 vCPU-minutes."]}}